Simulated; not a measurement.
{"step": "Mo(C6H6)* → Mo* + C6H6*", "covered_by": "O*, 18 in the cell, or 16.2 a nm²", "abbreviations": {"C6H6": "benzene, C6H6"}, "face": "Mo(321)", "about": "Part of a network of reactions for the thermal atomic layer deposition of Mo on itself. The slab was cut from the crystal at rev-vdW-DF2's lattice (a = 3.149 Å), and is 8.2 Å thick, with its lowest 45% of atoms held. It has narrow (110) terraces, between close-packed steps. In rev-vdW-DF2's tests of this slab with Cl, CO and an adatom, a finer k-mesh than the energies' moved an energy of adsorption by up to 0.02 eV (0.9%), a wider cell (where the site was the same) by 0.010 eV (0.5%), and more held layers by 0.007 eV (0.4%), where the percentages are of those energies' mean size.", "method": "Plane-wave PAW DFT in our DFT code. rev-vdW-DF2 made the structures and vibrations, from starts that learned potentials proposed, and r²SCAN+rVV10, optB88-vdW and RPBE are single points on those structures. optB88-vdW is close kin to rev-vdW-DF2, so their agreement shows little. RPBE has no dispersion, so it binds large fragments too weakly, to the slab and to each other. A star marks what is adsorbed. Energies are electronic, with no zero-point energy unless they say so. PET-MAD ran with D3 dispersion. The slab is Mo66, with its lowest 30 atoms held, in a cell of 1.11 nm² by 27.5 Å, with a dipole correction. Its k-mesh is 2×2 shifted for structures and 3×3 for energies, which are extrapolated from a Gaussian smearing of 0.2 eV. Each energy had a search for lower electronic states. rev-vdW-DF2's also tested for a magnet, and the other methods have spin only where it found one. In a bond or a structure the slab's atoms are marked (s) and the layer's (l), and z is from the slab's highest atom under the layer alone. Atoms count as bonded within 1.22 times the sum of their covalent radii plus 0.1 Å, and hollows of different stacking aren't told apart. Wavenumbers are with the slab held still, so by the reduced mass the stretch of a bond to one of its atoms is too low, by up to about half where that atom is much the lighter. The layer is held still too, so the stretch of a heavy atom's bond to one of its light atoms can be several times too low. The layer's copies are spectators, and whatever the equation names is added to them. Every structure has that same count, which stay whole on the slab but are arranged anew, and its energy is taken against the layer alone, as its own search arranged it, which needn't be the lowest way. What is added can squeeze the spectators into the rest of a small cell, which can cost more than on a wide face at this coverage. Only a metal atom that is added, bare or in a complex, may bond to spectators, and not if one of its ligands is their like. Any other bond to one counts as another species, and so as another step. Whether such a layer would form, or last at a process's temperature, isn't tested here. Each reactant and product is at its lowest found, in a cell of its own with the whole layer.", "the_layer_alone_in_rev-vdW-DF2": {"copies_by_their_bonds": {"O to 2 Mo": 6, "O to 3 Mo": 6, "O to 4 Mo": 6}}, "search": "The learned potential PET-MAD began 64 scans, tried tops in 256 further arrangements of the spectators, and refined the lowest. A further search put DFT's top on the clean face among the spectators. DFT tried only the lowest few paths, and a lower one may exist. Moves between sites, of the spectators too, are taken to be faster than the step.", "known_errors": ["Against 15 barriers of small molecules on Ru, Rh, Ir and NiAl, derived from measurements (three are those of functionals that match molecular beams, one of them RPBE), the mean absolute error was 0.41 eV (46% of the mean size) in rev-vdW-DF2, 0.50 (55%) in r²SCAN+rVV10, 0.35 (39%) in optB88-vdW and 0.16 (18%) in RPBE. On average rev-vdW-DF2 put the 7 from the gas 0.56 eV (77%) too low, the 5 splittings on the surface 0.29 eV (31%) too low and the 3 recombinations 0.28 eV (22%) too high. In rev-vdW-DF2, 29 differences between them of over 0.2 eV (0.87 on average) were 58% off, and 86% had the right sign. So rev-vdW-DF2 missed our pass mark (0.2 eV and 25%, with differences under 50% off and 85% right in sign). RPBE met it. Trends between faces are barely tested. No measured case had a halogen, a precursor or a large ligand, or was on Mo or a silicide.", "In all 26 whole reactions that were checked against tabulated enthalpies (of metal halides, carbonyls and RuO₄), all four methods put the way from the gaseous precursor to the film too far uphill, by a mean 1.6 to 1.9 eV a molecule (47% to 57% of the mean size). Their spread doesn't show this error, and how it's shared among the steps is unknown.", "That check is of clean faces. Among spectators only two values were checked, water's binding among O on Ru and CO's barrier to burning among O on Rh (with 0.44 of a layer, against the measured 0.5), and the mean absolute error was 0.18 eV (20% of the mean size) in rev-vdW-DF2, 0.33 (37%) in r²SCAN+rVV10, 0.18 (21%) in optB88-vdW and 0.27 (30%) in RPBE. These are too few for a pass.", "A lower arrangement may exist. A fragment that is no step's reactant has seldom had such a start.", "Of 161 random states and tops on covered faces, a search twice as long from another seed found one lower by over 0.1 eV for 29 (18%), by 1.12 eV at most, and only a higher one for 25. It found one for 1 of the 2 that had none.", "In 14 random cases with no spin in the narrower cells, VASP's r²SCAN+rVV10 gave the saddles' heights over their two ends within 0.008 eV of this program's on average (1.0% of their mean size), and 0.04 eV at worst."], "outcome": "On the lowest proposed path DFT couldn't converge this step's saddle, so the barrier is only an estimate, which may be too high or too low. The top is no stationary point: DFT relaxed it with its reacting coordinates held where PET-MAD's path was highest, and with springs on any other bond within the adsorbate that was about to part. ", "top_above_the_reactants_eV": {"clean": {"rev-vdW-DF2": 0.43, "r²SCAN+rVV10": 0.52, "optB88-vdW": 0.36, "RPBE": 0.33}}, "top_above_the_products_eV": {"clean": {"rev-vdW-DF2": 0.29, "r²SCAN+rVV10": 0.36, "optB88-vdW": 0.26, "RPBE": 0.3}}, "reaction_energy_eV": {"covered": {"rev-vdW-DF2": 1.92, "r²SCAN+rVV10": 2.1, "optB88-vdW": 1.79, "RPBE": 1.8, "range": "0.31 eV, 16% of their mean size (0.31 eV without RPBE)", "signs": "agree"}, "clean": {"rev-vdW-DF2": 0.14, "r²SCAN+rVV10": 0.16, "optB88-vdW": 0.1, "RPBE": 0.03}}, "in_rev-vdW-DF2": {"apart": {"Mo(C6H6)*": "Mo to 1 Mo; Mo to a spectator's O (×3)", "Mo*": "Mo to 4 Mo; Mo to a spectator's O (×3)", "C6H6*": "it lies clear of the slab"}, "at_the_top": {"bonds_to_the_slab_Å": {"Mo1–Mo(s)": [2.5, 2.58, 3.09, 3.23, 3.46]}, "own_bonds_Å": {"C2–C4": 1.4, "C4–C6": 1.4, "C6–C8": 1.39, "C8–C10": 1.4, "C2–C12": 1.4, "C10–C12": 1.4}, "bader_charge_e": 1.67, "bader_charges_e": {"Mo1": 1.58, "C2": -0.04, "C4": -0.06, "C6": -0.01, "C8": -0.01, "C10": -0.01, "C12": -0.0}, "work_function_eV": {"the_layer_alone": 7.2, "with_it": 5.55}, "to_the_nearest_spectators_Å": ["Mo1–O(l) 1.86", "Mo1–O(l) 1.88", "Mo1–O(l) 1.92"]}}, "notes": ["Mo(C6H6)* is bound differently on the clean face (Mo to 6 Mo; C to 1 Mo (×2); C to 2 Mo (×4)), so the two faces' values are of unlike states.", "C6H6* is bound differently on the clean face (C to 2 Mo (×4); C to 1 Mo (×2)), so the two faces' values are of unlike states.", "Where a top lies below the reactants or the products, the barrier is only the rise to the higher of those."], "doubts": ["Some of these results are doubtful; see the notes after them."], "notes_on_the_results": {"doubts": ["In rev-vdW-DF2 1 of 4 starts of Mo(C6H6)* didn't stay as they were. The lowest of those became Mo* + C6H6*, 6.32 eV above the given state, which may be short-lived.", "Mo(C6H6)* on the clean face has a ring that lies on the slab, and holds its Mo by only one carbon, so it's well on the way to splitting.", "The top, with the layer, moves an atom of the slab by about 1.49 Å, so it doesn't simply lie on the face as that was cut."]}, "run_times": ["a search for a fragment's layers with the learned potential PET-MAD (92 atoms): 1,956 s on 16 vCPUs (AMD EPYC).", "anneals by molecular dynamics, and relaxations with a learned potential, and not DFT (84 atoms): 116 s on one shared H100.", "relaxations with a learned potential, and not DFT (84 atoms): 7 s on one shared H100.", "rev-vdW-DF2 relaxation of a slab in our DFT code, 3 runs (84 atoms): 88 to 127 s each on 16 vCPUs (AMD EPYC).", "rev-vdW-DF2 single point on a slab in our DFT code, with a search for lower electronic states, 4 runs (84 to 97 atoms): 134 to 684 s each on 16 vCPUs (AMD EPYC, Intel Xeon).", "a search for a fragment's poses with the learned potential PET-MAD (79 atoms): 620 s on 16 vCPUs (AMD EPYC).", "a search for a step's saddles with the learned potential PET-MAD, 3 runs (79 to 97 atoms): 2,407 to 5,193 s each on 16 vCPUs (Intel Xeon).", "a search for a fragment's poses among spectators with the learned potential PET-MAD (97 atoms): 378 s on 16 vCPUs (AMD EPYC).", "rev-vdW-DF2 search for a saddle and its ends in our DFT code, with the learned potential PET-MAD choosing the steps (97 atoms): 2,202 s on 16 vCPUs (AMD EPYC).", "r²SCAN+rVV10 single point on a slab in our DFT code, with a search for lower electronic states, 2 runs (84 to 97 atoms): 137 to 400 s each on 16 vCPUs (AMD EPYC, Intel Xeon).", "optB88-vdW single point on a slab in our DFT code, with a search for lower electronic states, 2 runs (84 to 97 atoms): 56 to 156 s each on 16 vCPUs (AMD EPYC, Intel Xeon).", "RPBE single point on a slab in our DFT code, with a search for lower electronic states, 2 runs (84 to 97 atoms): 55 to 74 s each on 16 vCPUs (AMD EPYC).", "rev-vdW-DF2 force constants of an adsorbate by finite differences in our DFT code, 3 runs (97 atoms): 462 to 1,399 s each on 16 vCPUs (AMD EPYC, Intel Xeon)."]}